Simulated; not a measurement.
{"material": "amorphous Ga₀.₆Ti₀.₄O₁.₄₆N₀.₁₆ on 4H-SiC", "family": "amorphous insulators on GaN and silicon carbide", "design": {"channel": "4H-SiC", "host": "Ga", "guest": "Ti", "share": 0.4, "nitrogen": 0.1}, "what": "one periodic stack of amorphous Ga₀.₆Ti₀.₄O₁.₄₆N₀.₁₆ and 4H-SiC(0001), with two interfaces", "formula": "Ga24Ti16C120H24N8O68Si120", "method": "Quenched from the melt with the learned potential PET-MAD, and partly relaxed in r²SCAN with the channel's inner planes held. The barriers use this stack's line-up, HSE06 edges for the channel, and dielectric-dependent PBE0 edges for the vibrating glass. The channel is two mirrored halves, whose backs are capped with hydrogen and face each other across a gap.", "check_against_measurements": {"summary": "Barriers for holes were compared with 18 photoemission values from three groups, mostly of simple oxides on GaN. A change of insulator within one group's values was 0.63 eV off, against 1.03 eV for predicting no change, but among the metal oxides alone it was hardly better than predicting no change. Barriers for electrons failed the same check (1.6 eV off, no better than no change), and oxynitrides, the interface's own dipole and the other properties are unchecked.", "properties": {"barrier for holes": {"bar": "missed, with an error in a change of 0.63 eV, where 0.5 was allowed and predicting no change gives 1.03", "least_change_taken_as_resolved": "0.65 eV"}}, "failed": {"barrier for electrons": "an error in a change of 1.63 eV, against a bar of 0.50 and 1.60 for predicting no change"}}, "known_limit": "Against 12 measured cases on GaN and SiC, ten of this method's conduction edges were within about 0.8 eV, as often high as low. MgO's was about 3 eV too low, and that of an oxide of Al and Ti 1.5 eV too high. So a change in the barrier for electrons between insulators was no better than predicting none.", "caveats": ["By our own rule, a cell is partly crystallised if its cations' strongest Bragg peak is over half a perfect crystal's. Glassy ones have 0.15 to 0.4 of it, and some lie between.", "The hybrid's gaps of these glasses can miss those of real films by about 2 eV either way. Silica's is 9.9 eV against a measured 8.9 (Afanas'ev and Stesmans, 2000), and MgO's barriers on GaN are 2.3 eV for holes and 0.1 for electrons, against a measured 1.2 and 2.8 (Supardan and colleagues, 2019)."], "quench_ps": 14.4, "partly_crystallised": false, "strongest_bragg_peak_of_the_cations": 0.247, "barriers_ev": {"electrons": -0.205, "holes": 1.917}, "r2scan_gap_at_one_k_point_ev": 1.979, "largest_force_left_ev_angstrom": 0.071, "structure_from_learned_potential": {"lattice_angstrom": [[9.228, 5.328, 0.0], [-9.228, 5.328, 0.0], [0.0, 0.0, 44.567]], "sites_fractional": [["Si", 0.9961, 0.4982, 0.6151], ["Si", 0.1695, 0.8371, 0.614], ["Si", 0.9988, 0.9985, 0.6168], ["Si", 0.1649, 0.3344, 0.6155], ["Si", 0.3351, 0.6653, 0.6147], ["Si", 0.337, 0.1685, 0.6145], ["Si", 0.4975, 0.5005, 0.6159], ["Si", 0.6683, 0.8361, 0.6142], ["Si", 0.498, 0.9982, 0.614], ["Si", 0.6655, 0.3385, 0.6151], ["Si", 0.8336, 0.6661, 0.6147], ["Si", 0.8342, 0.1696, 0.6143], ["C", 0.1667, 0.6665, 0.6019], ["C", 0.3348, 0.0022, 0.5997], ["C", 0.1663, 0.1665, 0.6024], ["C", 0.3319, 0.4989, 0.6008], ["C", 0.5002, 0.8329, 0.6002], ["C", 0.4994, 0.3361, 0.6005], ["C", 0.6659, 0.6669, 0.6016], ["C", 0.8352, 0.0021, 0.6009], ["C", 0.6655, 0.1688, 0.6017], ["C", 0.8328, 0.5007, 0.6001], ["C", 0.0, 0.8343, 0.6009], ["C", 0.0003, 0.335, 0.6004], ["Si", 0.1665, 0.6664, 0.5588], ["Si", 0.3336, 0.0005, 0.5579], ["Si", 0.1663, 0.1664, 0.5591], ["Si", 0.333, 0.4995, 0.5585], ["Si", 0.5, 0.8331, 0.5582], ["Si", 0.4999, 0.334, 0.5584], ["Si", 0.6663, 0.6663, 0.5588], ["Si", 0.8341, 0.0004, 0.5585], ["Si", 0.6664, 0.1672, 0.5588], ["Si", 0.8332, 0.5, 0.5583], ["Si", 0.9998, 0.8338, 0.5586], ["Si", 0.0002, 0.3337, 0.5583], ["C", 0.1667, 0.5, 0.5444], ["C", 0.3333, 0.8333, 0.5444], ["C", 0.1667, 1.0, 0.5444], ["C", 0.3333, 0.3333, 0.5444], ["C", 0.5, 0.6667, 0.5444], ["C", 0.5, 0.1667, 0.5444], ["C", 0.6667, 0.5, 0.5444], ["C", 0.8333, 0.8333, 0.5444], ["C", 0.6667, 1.0, 0.5444], ["C", 0.8333, 0.3333, 0.5444], ["C", 0.0, 0.6667, 0.5444], ["C", 0.0, 0.1667, 0.5444], ["Si", 0.1667, 0.5, 0.5019], ["Si", 0.3333, 0.8333, 0.5019], ["Si", 0.1667, 1.0, 0.5019], ["Si", 0.3333, 0.3333, 0.5019], ["Si", 0.5, 0.6667, 0.5019], ["Si", 0.5, 0.1667, 0.5019], ["Si", 0.6667, 0.5, 0.5019], ["Si", 0.8333, 0.8333, 0.5019], ["Si", 0.6667, 1.0, 0.5019], ["Si", 0.8333, 0.3333, 0.5019], ["Si", 0.0, 0.6667, 0.5019], ["Si", 0.0, 0.1667, 0.5019], ["C", 0.1667, 0.6667, 0.4878], ["C", 0.3333, 0.0, 0.4878], ["C", 0.1667, 0.1667, 0.4878], ["C", 0.3333, 0.5, 0.4878], ["C", 0.5, 0.8333, 0.4878], ["C", 0.5, 0.3333, 0.4878], ["C", 0.6667, 0.6667, 0.4878], ["C", 0.8333, 0.0, 0.4878], ["C", 0.6667, 0.1667, 0.4878], ["C", 0.8333, 0.5, 0.4878], ["C", 0.0, 0.8333, 0.4878], ["C", 0.0, 0.3333, 0.4878], ["Si", 0.1667, 0.6667, 0.4454], ["Si", 0.3333, 0.0, 0.4454], ["Si", 0.1667, 0.1667, 0.4454], ["Si", 0.3333, 0.5, 0.4454], ["Si", 0.5, 0.8333, 0.4454], ["Si", 0.5, 0.3333, 0.4454], ["Si", 0.6667, 0.6667, 0.4454], ["Si", 0.8333, 0.0, 0.4454], ["Si", 0.6667, 0.1667, 0.4454], ["Si", 0.8333, 0.5, 0.4454], ["Si", 0.0, 0.8333, 0.4454], ["Si", 0.0, 0.3333, 0.4454], ["C", 1.0, 0.5, 0.4314], ["C", 0.1667, 0.8333, 0.4314], ["C", 0.0, 0.0, 0.4314], ["C", 0.1667, 0.3333, 0.4314], ["C", 0.3333, 0.6667, 0.4314], ["C", 0.3333, 0.1667, 0.4314], ["C", 0.5, 0.5, 0.4314], ["C", 0.6667, 0.8333, 0.4314], ["C", 0.5, 1.0, 0.4314], ["C", 0.6667, 0.3333, 0.4314], ["C", 0.8333, 0.6667, 0.4314], ["C", 0.8333, 0.1667, 0.4314], ["Si", 1.0, 0.5, 0.3889], ["Si", 0.1667, 0.8333, 0.3889], ["Si", 0.0, 0.0, 0.3889], ["Si", 0.1667, 0.3333, 0.3889], ["Si", 0.3333, 0.6667, 0.3889], ["Si", 0.3333, 0.1667, 0.3889], ["Si", 0.5, 0.5, 0.3889], ["Si", 0.6667, 0.8333, 0.3889], ["Si", 0.5, 1.0, 0.3889], ["Si", 0.6667, 0.3333, 0.3889], ["Si", 0.8333, 0.6667, 0.3889], ["Si", 0.8333, 0.1667, 0.3889], ["C", 0.1667, 0.6667, 0.3748], ["C", 0.3333, 0.0, 0.3748], ["C", 0.1667, 0.1667, 0.3748], ["C", 0.3333, 0.5, 0.3748], ["C", 0.5, 0.8333, 0.3748], ["C", 0.5, 0.3333, 0.3748], ["C", 0.6667, 0.6667, 0.3748], ["C", 0.8333, 0.0, 0.3748], ["C", 0.6667, 0.1667, 0.3748], ["C", 0.8333, 0.5, 0.3748], ["C", 0.0, 0.8333, 0.3748], ["C", 0.0, 0.3333, 0.3748], ["H", 0.1667, 0.6667, 0.3508], ["H", 0.3333, 0.0, 0.3508], ["H", 0.1667, 0.1667, 0.3508], ["H", 0.3333, 0.5, 0.3508], ["H", 0.5, 0.8333, 0.3508], ["H", 0.5, 0.3333, 0.3508], ["H", 0.6667, 0.6667, 0.3508], ["H", 0.8333, 0.0, 0.3508], ["H", 0.6667, 0.1667, 0.3508], ["H", 0.8333, 0.5, 0.3508], ["H", 0.0, 0.8333, 0.3508], ["H", 0.0, 0.3333, 0.3508], ["Si", 0.0008, 0.5037, 0.0002], ["Si", 0.1654, 0.8335, 0.9987], ["Si", 0.0037, 0.0076, 0.0006], ["Si", 0.1704, 0.3413, 0.0016], ["Si", 0.3314, 0.6702, 0.9993], ["Si", 0.3321, 0.1712, 0.9997], ["Si", 0.5, 0.5095, 0.0016], ["Si", 0.6675, 0.8351, 0.0008], ["Si", 0.501, 0.0012, 0.0002], ["Si", 0.6667, 0.3374, 0.0005], ["Si", 0.8299, 0.6705, 0.9976], ["Si", 0.8353, 0.1704, 0.0004], ["C", 0.1658, 0.6687, 0.0143], ["C", 0.3332, 0.0033, 0.013], ["C", 0.1689, 0.1721, 0.0147], ["C", 0.3345, 0.5067, 0.0155], ["C", 0.5003, 0.8347, 0.0143], ["C", 0.5, 0.3382, 0.0134], ["C", 0.6682, 0.6706, 0.0149], ["C", 0.8339, 0.0025, 0.0143], ["C", 0.6667, 0.1704, 0.0142], ["C", 0.8334, 0.5044, 0.0132], ["C", 0.9988, 0.836, 0.0128], ["C", 0.0011, 0.3376, 0.0146], ["Si", 0.1666, 0.6668, 0.0563], ["Si", 0.333, 0.0004, 0.0559], ["Si", 0.1671, 0.1673, 0.0568], ["Si", 0.3336, 0.5016, 0.057], ["Si", 0.4999, 0.8332, 0.0565], ["Si", 0.4999, 0.3339, 0.0564], ["Si", 0.6673, 0.6675, 0.0568], ["Si", 0.8333, 0.0002, 0.0565], ["Si", 0.6666, 0.1673, 0.0564], ["Si", 0.8336, 0.5012, 0.0561], ["Si", 0.9994, 0.8332, 0.0557], ["Si", 0.0003, 0.3343, 0.0566], ["C", 0.1667, 0.5, 0.0705], ["C", 0.3333, 0.8333, 0.0705], ["C", 0.1667, 1.0, 0.0705], ["C", 0.3333, 0.3333, 0.0705], ["C", 0.5, 0.6667, 0.0705], ["C", 0.5, 0.1667, 0.0705], ["C", 0.6667, 0.5, 0.0705], ["C", 0.8333, 0.8333, 0.0705], ["C", 0.6667, 1.0, 0.0705], ["C", 0.8333, 0.3333, 0.0705], ["C", 0.0, 0.6667, 0.0705], ["C", 0.0, 0.1667, 0.0705], ["Si", 0.1667, 0.5, 0.113], ["Si", 0.3333, 0.8333, 0.113], ["Si", 0.1667, 1.0, 0.113], ["Si", 0.3333, 0.3333, 0.113], ["Si", 0.5, 0.6667, 0.113], ["Si", 0.5, 0.1667, 0.113], ["Si", 0.6667, 0.5, 0.113], ["Si", 0.8333, 0.8333, 0.113], ["Si", 0.6667, 1.0, 0.113], ["Si", 0.8333, 0.3333, 0.113], ["Si", 0.0, 0.6667, 0.113], ["Si", 0.0, 0.1667, 0.113], ["C", 0.1667, 0.6667, 0.1271], ["C", 0.3333, 0.0, 0.1271], ["C", 0.1667, 0.1667, 0.1271], ["C", 0.3333, 0.5, 0.1271], ["C", 0.5, 0.8333, 0.1271], ["C", 0.5, 0.3333, 0.1271], ["C", 0.6667, 0.6667, 0.1271], ["C", 0.8333, 0.0, 0.1271], ["C", 0.6667, 0.1667, 0.1271], ["C", 0.8333, 0.5, 0.1271], ["C", 0.0, 0.8333, 0.1271], ["C", 0.0, 0.3333, 0.1271], ["Si", 0.1667, 0.6667, 0.1695], ["Si", 0.3333, 0.0, 0.1695], ["Si", 0.1667, 0.1667, 0.1695], ["Si", 0.3333, 0.5, 0.1695], ["Si", 0.5, 0.8333, 0.1695], ["Si", 0.5, 0.3333, 0.1695], ["Si", 0.6667, 0.6667, 0.1695], ["Si", 0.8333, 0.0, 0.1695], ["Si", 0.6667, 0.1667, 0.1695], ["Si", 0.8333, 0.5, 0.1695], ["Si", 0.0, 0.8333, 0.1695], ["Si", 0.0, 0.3333, 0.1695], ["C", 1.0, 0.5, 0.1835], ["C", 0.1667, 0.8333, 0.1835], ["C", 0.0, 0.0, 0.1835], ["C", 0.1667, 0.3333, 0.1835], ["C", 0.3333, 0.6667, 0.1835], ["C", 0.3333, 0.1667, 0.1835], ["C", 0.5, 0.5, 0.1835], ["C", 0.6667, 0.8333, 0.1835], ["C", 0.5, 1.0, 0.1835], ["C", 0.6667, 0.3333, 0.1835], ["C", 0.8333, 0.6667, 0.1835], ["C", 0.8333, 0.1667, 0.1835], ["Si", 1.0, 0.5, 0.226], ["Si", 0.1667, 0.8333, 0.226], ["Si", 0.0, 0.0, 0.226], ["Si", 0.1667, 0.3333, 0.226], ["Si", 0.3333, 0.6667, 0.226], ["Si", 0.3333, 0.1667, 0.226], ["Si", 0.5, 0.5, 0.226], ["Si", 0.6667, 0.8333, 0.226], ["Si", 0.5, 1.0, 0.226], ["Si", 0.6667, 0.3333, 0.226], ["Si", 0.8333, 0.6667, 0.226], ["Si", 0.8333, 0.1667, 0.226], ["C", 0.1667, 0.6667, 0.2401], ["C", 0.3333, 0.0, 0.2401], ["C", 0.1667, 0.1667, 0.2401], ["C", 0.3333, 0.5, 0.2401], ["C", 0.5, 0.8333, 0.2401], ["C", 0.5, 0.3333, 0.2401], ["C", 0.6667, 0.6667, 0.2401], ["C", 0.8333, 0.0, 0.2401], ["C", 0.6667, 0.1667, 0.2401], ["C", 0.8333, 0.5, 0.2401], ["C", 0.0, 0.8333, 0.2401], ["C", 0.0, 0.3333, 0.2401], ["H", 0.1667, 0.6667, 0.2641], ["H", 0.3333, 0.0, 0.2641], ["H", 0.1667, 0.1667, 0.2641], ["H", 0.3333, 0.5, 0.2641], ["H", 0.5, 0.8333, 0.2641], ["H", 0.5, 0.3333, 0.2641], ["H", 0.6667, 0.6667, 0.2641], ["H", 0.8333, 0.0, 0.2641], ["H", 0.6667, 0.1667, 0.2641], ["H", 0.8333, 0.5, 0.2641], ["H", 0.0, 0.8333, 0.2641], ["H", 0.0, 0.3333, 0.2641], ["N", 0.9849, 0.6731, 0.6977], ["O", 0.6653, 0.9567, 0.9147], ["Ga", 0.8357, 0.0204, 0.6734], ["O", 0.1957, 0.5489, 0.9097], ["Ti", 0.3543, 0.0204, 0.8923], ["O", 0.3336, 0.8436, 0.6992], ["N", 0.8566, 0.3295, 0.9029], ["Ga", 0.9888, 0.1416, 0.836], ["O", 0.6628, 0.3614, 0.6514], ["O", 0.9143, 0.5693, 0.8452], ["Ti", 0.3173, 0.4901, 0.9363], ["O", 0.473, 0.7004, 0.7053], ["O", 0.3613, 0.2123, 0.8622], ["O", 0.8432, 0.1745, 0.651], ["Ti", 0.3695, 0.6694, 0.8767], ["O", 0.1308, 0.7017, 0.7512], ["O", 0.8176, 0.4623, 0.7589], ["N", 0.6779, 0.0857, 0.7491], ["O", 0.222, 0.6702, 0.8542], ["Ga", 0.3444, 0.3505, 0.8821], ["Ga", 0.5316, 0.0925, 0.7752], ["O", 0.8399, 0.3424, 0.6988], ["N", 0.1824, 0.3003, 0.9092], ["N", 0.8391, 0.175, 0.9627], ["Ga", 0.9381, 0.3681, 0.8271], ["O", 0.1895, 0.014, 0.6971], ["Ga", 0.2833, 0.0854, 0.8314], ["O", 0.5176, 0.1875, 0.9112], ["O", 0.6552, 0.4596, 0.7043], ["Ga", 0.3402, 0.5163, 0.6833], ["O", 0.1584, 0.819, 0.9629], ["Ti", 0.6398, 0.0237, 0.845], ["O", 0.8149, 0.0163, 0.855], ["O", 0.249, 0.9311, 0.8573], ["Ga", 0.4988, 0.3423, 0.6764], ["O", 0.5875, 0.7853, 0.7647], ["Ga", 0.1484, 0.6682, 0.9392], ["O", 0.3607, 0.8595, 0.9084], ["O", 0.0316, 0.5097, 0.8003], ["Ti", 0.098, 0.733, 0.846], ["O", 0.0521, 0.3245, 0.8535], ["O", 0.5473, 0.8275, 0.8613], ["O", 0.6724, 0.8343, 0.9629], ["Ga", 0.004, 0.3452, 0.679], ["O", 0.9338, 0.9961, 0.9118], ["Ga", 0.6859, 0.1669, 0.7108], ["O", 0.1803, 0.8575, 0.6504], ["O", 0.5317, 0.2499, 0.7574], ["Ti", 0.5321, 0.8583, 0.7359], ["O", 0.4855, 0.4927, 0.6528], ["Ti", 0.9832, 0.8318, 0.9038], ["Ti", 0.9755, 0.6063, 0.7768], ["Ga", 0.0199, 0.8359, 0.6737], ["O", 0.4054, 0.9053, 0.7568], ["O", 0.1203, 0.9725, 0.7607], ["O", 0.48, 0.9773, 0.6505], ["Ti", 0.8344, 0.5092, 0.6807], ["O", 0.3543, 0.1709, 0.6515], ["O", 0.6621, 0.9804, 0.6975], ["Ga", 0.501, 0.8305, 0.6725], ["O", 0.0988, 0.0633, 0.8222], ["O", 0.1878, 0.0081, 0.9111], ["Ga", 0.6519, 0.6535, 0.9369], ["O", 0.4987, 0.5284, 0.9649], ["O", 0.4633, 0.4223, 0.9172], ["O", 0.1931, 0.3618, 0.9654], ["O", 0.5107, 0.157, 0.6976], ["O", 0.5311, 0.0761, 0.8666], ["Ga", 0.788, 0.0731, 0.7796], ["O", 0.166, 0.5069, 0.6994], ["Ga", 0.1535, 0.1666, 0.684], ["O", 0.6661, 0.437, 0.8735], ["Ti", 0.7748, 0.6217, 0.8596], ["O", 0.5035, 0.9863, 0.9638], ["O", 0.3304, 0.337, 0.6963], ["O", 0.7591, 0.2498, 0.8442], ["O", 0.3536, 0.6639, 0.6515], ["O", 0.1596, 0.3396, 0.6526], ["Ga", 0.2372, 0.8909, 0.7708], ["O", 0.8455, 0.6652, 0.6513], ["Ga", 0.7262, 0.8724, 0.8854], ["O", 0.6919, 0.6693, 0.8286], ["Ga", 0.1289, 0.1276, 0.9307], ["N", 0.9909, 0.99, 0.6566], ["O", 0.9712, 0.8107, 0.863], ["Ga", 0.8347, 0.3282, 0.9442], ["N", 0.7561, 0.7173, 0.8988], ["Ti", 0.6876, 0.7068, 0.788], ["O", 0.101, 0.7968, 0.8054], ["O", 0.8386, 0.933, 0.7881], ["Ga", 0.4959, 0.2965, 0.9402], ["Ga", 0.8213, 0.0153, 0.9426], ["O", 0.4763, 0.6746, 0.9161], ["O", 0.6159, 0.0205, 0.8055], ["Ga", 0.0472, 0.3593, 0.8949], ["Ti", 0.0027, 0.9131, 0.7906], ["O", 0.3302, 0.1848, 0.9625], ["O", 0.9756, 0.4804, 0.6516], ["N", 0.3246, 0.6706, 0.9604], ["O", 0.3753, 0.5181, 0.8635], ["Ti", 0.346, 0.0075, 0.6808], ["O", 0.5854, 0.5353, 0.7699], ["O", 0.8656, 0.7157, 0.7795], ["O", 0.666, 0.3388, 0.9625], ["O", 0.0371, 0.7015, 0.9102], ["Ti", 0.6407, 0.4286, 0.7467], ["Ti", 0.6844, 0.2795, 0.881], ["O", 0.9318, 0.2112, 0.803], ["O", 0.9939, 0.5003, 0.9625], ["O", 0.0082, 0.0289, 0.9641], ["O", 0.6704, 0.8518, 0.6511], ["Ti", 0.4824, 0.8467, 0.9366], ["Ga", 0.1554, 0.6727, 0.7091], ["O", 0.8067, 0.667, 0.9612], ["O", 0.9891, 0.1735, 0.6984], ["O", 0.3609, 0.0495, 0.7983]]}, "structure_after_r2scan": {"lattice_angstrom": [[9.228, 5.328, 0.0], [-9.228, 5.328, 0.0], [0.0, 0.0, 44.567]], "sites_fractional": [["Si", 0.9955, 0.4954, 0.615], ["Si", 0.1688, 0.8348, 0.614], ["Si", 0.9985, 0.9957, 0.6166], ["Si", 0.1649, 0.3327, 0.6151], ["Si", 0.3345, 0.6631, 0.6145], ["Si", 0.3372, 0.166, 0.6147], ["Si", 0.497, 0.4983, 0.6155], ["Si", 0.6673, 0.8335, 0.614], ["Si", 0.4972, 0.9954, 0.6141], ["Si", 0.6651, 0.3362, 0.6149], ["Si", 0.8334, 0.6635, 0.6147], ["Si", 0.8339, 0.1669, 0.6142], ["C", 0.1661, 0.6644, 0.6021], ["C", 0.3343, 0.9999, 0.5999], ["C", 0.1666, 0.1646, 0.6025], ["C", 0.3316, 0.497, 0.6006], ["C", 0.4996, 0.8308, 0.6001], ["C", 0.4991, 0.3339, 0.6005], ["C", 0.6658, 0.6649, 0.6017], ["C", 0.8346, 0.9997, 0.6008], ["C", 0.6651, 0.1664, 0.6019], ["C", 0.8326, 0.4984, 0.6001], ["C", 0.9995, 0.8318, 0.6009], ["C", 0.9998, 0.3325, 0.6003], ["Si", 0.1663, 0.6659, 0.5589], ["Si", 0.3336, 0.0002, 0.5581], ["Si", 0.1664, 0.1661, 0.5591], ["Si", 0.333, 0.4992, 0.5584], ["Si", 0.4998, 0.8327, 0.5581], ["Si", 0.4997, 0.3336, 0.5584], ["Si", 0.6663, 0.666, 0.5588], ["Si", 0.834, 0.9999, 0.5585], ["Si", 0.6662, 0.1668, 0.5588], ["Si", 0.8332, 0.4997, 0.5583], ["Si", 0.9997, 0.8333, 0.5586], ["Si", 0.0001, 0.3333, 0.5583], ["C", 0.1667, 0.5, 0.5444], ["C", 0.3333, 0.8333, 0.5444], ["C", 0.1667, 1.0, 0.5444], ["C", 0.3333, 0.3333, 0.5444], ["C", 0.5, 0.6667, 0.5444], ["C", 0.5, 0.1667, 0.5444], ["C", 0.6667, 0.5, 0.5444], ["C", 0.8333, 0.8333, 0.5444], ["C", 0.6667, 1.0, 0.5444], ["C", 0.8333, 0.3333, 0.5444], ["C", 0.0, 0.6667, 0.5444], ["C", 0.0, 0.1667, 0.5444], ["Si", 0.1667, 0.5, 0.5019], ["Si", 0.3333, 0.8333, 0.5019], ["Si", 0.1667, 1.0, 0.5019], ["Si", 0.3333, 0.3333, 0.5019], ["Si", 0.5, 0.6667, 0.5019], ["Si", 0.5, 0.1667, 0.5019], ["Si", 0.6667, 0.5, 0.5019], ["Si", 0.8333, 0.8333, 0.5019], ["Si", 0.6667, 1.0, 0.5019], ["Si", 0.8333, 0.3333, 0.5019], ["Si", 0.0, 0.6667, 0.5019], ["Si", 0.0, 0.1667, 0.5019], ["C", 0.1667, 0.6667, 0.4878], ["C", 0.3333, 0.0, 0.4878], ["C", 0.1667, 0.1667, 0.4878], ["C", 0.3333, 0.5, 0.4878], ["C", 0.5, 0.8333, 0.4878], ["C", 0.5, 0.3333, 0.4878], ["C", 0.6667, 0.6667, 0.4878], ["C", 0.8333, 0.0, 0.4878], ["C", 0.6667, 0.1667, 0.4878], ["C", 0.8333, 0.5, 0.4878], ["C", 0.0, 0.8333, 0.4878], ["C", 0.0, 0.3333, 0.4878], ["Si", 0.1667, 0.6667, 0.4454], ["Si", 0.3333, 0.0, 0.4454], ["Si", 0.1667, 0.1667, 0.4454], ["Si", 0.3333, 0.5, 0.4454], ["Si", 0.5, 0.8333, 0.4454], ["Si", 0.5, 0.3333, 0.4454], ["Si", 0.6667, 0.6667, 0.4454], ["Si", 0.8333, 0.0, 0.4454], ["Si", 0.6667, 0.1667, 0.4454], ["Si", 0.8333, 0.5, 0.4454], ["Si", 0.0, 0.8333, 0.4454], ["Si", 0.0, 0.3333, 0.4454], ["C", 1.0, 0.5, 0.4314], ["C", 0.1667, 0.8333, 0.4314], ["C", 0.0, 0.0, 0.4314], ["C", 0.1667, 0.3333, 0.4314], ["C", 0.3333, 0.6667, 0.4314], ["C", 0.3333, 0.1667, 0.4314], ["C", 0.5, 0.5, 0.4314], ["C", 0.6667, 0.8333, 0.4314], ["C", 0.5, 1.0, 0.4314], ["C", 0.6667, 0.3333, 0.4314], ["C", 0.8333, 0.6667, 0.4314], ["C", 0.8333, 0.1667, 0.4314], ["Si", 1.0, 0.5, 0.3889], ["Si", 0.1667, 0.8333, 0.3889], ["Si", 0.0, 0.0, 0.3889], ["Si", 0.1667, 0.3333, 0.3889], ["Si", 0.3333, 0.6667, 0.3889], ["Si", 0.3333, 0.1667, 0.3889], ["Si", 0.5, 0.5, 0.3889], ["Si", 0.6667, 0.8333, 0.3889], ["Si", 0.5, 1.0, 0.3889], ["Si", 0.6667, 0.3333, 0.3889], ["Si", 0.8333, 0.6667, 0.3889], ["Si", 0.8333, 0.1667, 0.3889], ["C", 0.1667, 0.6667, 0.3748], ["C", 0.3333, 0.0, 0.3748], ["C", 0.1667, 0.1667, 0.3748], ["C", 0.3333, 0.5, 0.3748], ["C", 0.5, 0.8333, 0.3748], ["C", 0.5, 0.3333, 0.3748], ["C", 0.6667, 0.6667, 0.3748], ["C", 0.8333, 0.0, 0.3748], ["C", 0.6667, 0.1667, 0.3748], ["C", 0.8333, 0.5, 0.3748], ["C", 0.0, 0.8333, 0.3748], ["C", 0.0, 0.3333, 0.3748], ["H", 0.1667, 0.6667, 0.3508], ["H", 0.3333, 0.0, 0.3508], ["H", 0.1667, 0.1667, 0.3508], ["H", 0.3333, 0.5, 0.3508], ["H", 0.5, 0.8333, 0.3508], ["H", 0.5, 0.3333, 0.3508], ["H", 0.6667, 0.6667, 0.3508], ["H", 0.8333, 0.0, 0.3508], ["H", 0.6667, 0.1667, 0.3508], ["H", 0.8333, 0.5, 0.3508], ["H", 0.0, 0.8333, 0.3508], ["H", 0.0, 0.3333, 0.3508], ["Si", 0.0002, 0.5006, 0.0002], ["Si", 0.1642, 0.83, 0.9985], ["Si", 0.0034, 0.0037, 0.0009], ["Si", 0.1691, 0.338, 0.0019], ["Si", 0.3317, 0.6667, 0.9995], ["Si", 0.332, 0.1675, 0.9997], ["Si", 0.499, 0.5056, 0.0016], ["Si", 0.6671, 0.8337, 0.0012], ["Si", 0.5003, 0.9973, 0.9999], ["Si", 0.668, 0.3337, 0.0004], ["Si", 0.8266, 0.6658, 0.997], ["Si", 0.8358, 0.1663, 0.0002], ["C", 0.1657, 0.6661, 0.0141], ["C", 0.3326, 0.0, 0.0127], ["C", 0.1688, 0.1693, 0.0145], ["C", 0.3339, 0.5032, 0.0156], ["C", 0.4995, 0.8323, 0.0145], ["C", 0.5005, 0.335, 0.013], ["C", 0.6669, 0.6679, 0.0147], ["C", 0.8347, 1.0, 0.0145], ["C", 0.6665, 0.1666, 0.0138], ["C", 0.8331, 0.5018, 0.013], ["C", 0.9977, 0.8322, 0.0124], ["C", 0.0002, 0.3349, 0.0146], ["Si", 0.1665, 0.6663, 0.0563], ["Si", 0.333, 0.9998, 0.0558], ["Si", 0.1672, 0.1669, 0.0567], ["Si", 0.3335, 0.5012, 0.0571], ["Si", 0.4995, 0.8326, 0.0565], ["Si", 0.5001, 0.3333, 0.0562], ["Si", 0.6671, 0.6671, 0.0566], ["Si", 0.8334, 0.9998, 0.0566], ["Si", 0.6665, 0.1664, 0.0563], ["Si", 0.8334, 0.5008, 0.056], ["Si", 0.9989, 0.8323, 0.0556], ["Si", 0.0, 0.3338, 0.0566], ["C", 0.1667, 0.5, 0.0705], ["C", 0.3333, 0.8333, 0.0705], ["C", 0.1667, 1.0, 0.0705], ["C", 0.3333, 0.3333, 0.0705], ["C", 0.5, 0.6667, 0.0705], ["C", 0.5, 0.1667, 0.0705], ["C", 0.6667, 0.5, 0.0705], ["C", 0.8333, 0.8333, 0.0705], ["C", 0.6667, 1.0, 0.0705], ["C", 0.8333, 0.3333, 0.0705], ["C", 0.0, 0.6667, 0.0705], ["C", 0.0, 0.1667, 0.0705], ["Si", 0.1667, 0.5, 0.113], ["Si", 0.3333, 0.8333, 0.113], ["Si", 0.1667, 1.0, 0.113], ["Si", 0.3333, 0.3333, 0.113], ["Si", 0.5, 0.6667, 0.113], ["Si", 0.5, 0.1667, 0.113], ["Si", 0.6667, 0.5, 0.113], ["Si", 0.8333, 0.8333, 0.113], ["Si", 0.6667, 1.0, 0.113], ["Si", 0.8333, 0.3333, 0.113], ["Si", 0.0, 0.6667, 0.113], ["Si", 0.0, 0.1667, 0.113], ["C", 0.1667, 0.6667, 0.1271], ["C", 0.3333, 0.0, 0.1271], ["C", 0.1667, 0.1667, 0.1271], ["C", 0.3333, 0.5, 0.1271], ["C", 0.5, 0.8333, 0.1271], ["C", 0.5, 0.3333, 0.1271], ["C", 0.6667, 0.6667, 0.1271], ["C", 0.8333, 0.0, 0.1271], ["C", 0.6667, 0.1667, 0.1271], ["C", 0.8333, 0.5, 0.1271], ["C", 0.0, 0.8333, 0.1271], ["C", 0.0, 0.3333, 0.1271], ["Si", 0.1667, 0.6667, 0.1695], ["Si", 0.3333, 0.0, 0.1695], ["Si", 0.1667, 0.1667, 0.1695], ["Si", 0.3333, 0.5, 0.1695], ["Si", 0.5, 0.8333, 0.1695], ["Si", 0.5, 0.3333, 0.1695], ["Si", 0.6667, 0.6667, 0.1695], ["Si", 0.8333, 0.0, 0.1695], ["Si", 0.6667, 0.1667, 0.1695], ["Si", 0.8333, 0.5, 0.1695], ["Si", 0.0, 0.8333, 0.1695], ["Si", 0.0, 0.3333, 0.1695], ["C", 1.0, 0.5, 0.1835], ["C", 0.1667, 0.8333, 0.1835], ["C", 0.0, 0.0, 0.1835], ["C", 0.1667, 0.3333, 0.1835], ["C", 0.3333, 0.6667, 0.1835], ["C", 0.3333, 0.1667, 0.1835], ["C", 0.5, 0.5, 0.1835], ["C", 0.6667, 0.8333, 0.1835], ["C", 0.5, 1.0, 0.1835], ["C", 0.6667, 0.3333, 0.1835], ["C", 0.8333, 0.6667, 0.1835], ["C", 0.8333, 0.1667, 0.1835], ["Si", 1.0, 0.5, 0.226], ["Si", 0.1667, 0.8333, 0.226], ["Si", 0.0, 0.0, 0.226], ["Si", 0.1667, 0.3333, 0.226], ["Si", 0.3333, 0.6667, 0.226], ["Si", 0.3333, 0.1667, 0.226], ["Si", 0.5, 0.5, 0.226], ["Si", 0.6667, 0.8333, 0.226], ["Si", 0.5, 1.0, 0.226], ["Si", 0.6667, 0.3333, 0.226], ["Si", 0.8333, 0.6667, 0.226], ["Si", 0.8333, 0.1667, 0.226], ["C", 0.1667, 0.6667, 0.2401], ["C", 0.3333, 0.0, 0.2401], ["C", 0.1667, 0.1667, 0.2401], ["C", 0.3333, 0.5, 0.2401], ["C", 0.5, 0.8333, 0.2401], ["C", 0.5, 0.3333, 0.2401], ["C", 0.6667, 0.6667, 0.2401], ["C", 0.8333, 0.0, 0.2401], ["C", 0.6667, 0.1667, 0.2401], ["C", 0.8333, 0.5, 0.2401], ["C", 0.0, 0.8333, 0.2401], ["C", 0.0, 0.3333, 0.2401], ["H", 0.1667, 0.6667, 0.2641], ["H", 0.3333, 0.0, 0.2641], ["H", 0.1667, 0.1667, 0.2641], ["H", 0.3333, 0.5, 0.2641], ["H", 0.5, 0.8333, 0.2641], ["H", 0.5, 0.3333, 0.2641], ["H", 0.6667, 0.6667, 0.2641], ["H", 0.8333, 0.0, 0.2641], ["H", 0.6667, 0.1667, 0.2641], ["H", 0.8333, 0.5, 0.2641], ["H", 0.0, 0.8333, 0.2641], ["H", 0.0, 0.3333, 0.2641], ["N", 0.9827, 0.6656, 0.6978], ["O", 0.6765, 0.9465, 0.9138], ["Ga", 0.8353, 0.0136, 0.6729], ["O", 0.2049, 0.5348, 0.9098], ["Ti", 0.3649, 0.0021, 0.8921], ["O", 0.3273, 0.8344, 0.6983], ["N", 0.8682, 0.3168, 0.9026], ["Ga", 0.0019, 0.1231, 0.8363], ["O", 0.6619, 0.3591, 0.6513], ["O", 0.9253, 0.5527, 0.8457], ["Ti", 0.3208, 0.4808, 0.9379], ["O", 0.4728, 0.694, 0.7049], ["O", 0.3721, 0.1951, 0.8631], ["O", 0.8455, 0.1695, 0.6509], ["Ti", 0.3799, 0.6545, 0.8775], ["O", 0.1381, 0.6844, 0.7512], ["O", 0.8272, 0.4528, 0.7565], ["N", 0.6912, 0.0746, 0.7495], ["O", 0.2327, 0.6518, 0.8541], ["Ga", 0.3601, 0.3369, 0.8831], ["Ga", 0.5436, 0.0743, 0.7757], ["O", 0.8379, 0.3337, 0.6985], ["N", 0.1989, 0.2875, 0.9102], ["N", 0.843, 0.1675, 0.9623], ["Ga", 0.9498, 0.3468, 0.8274], ["O", 0.1871, 0.0074, 0.6972], ["Ga", 0.2978, 0.0704, 0.8319], ["O", 0.5271, 0.169, 0.9111], ["O", 0.6523, 0.4493, 0.7043], ["Ga", 0.3348, 0.5066, 0.6813], ["O", 0.1582, 0.813, 0.9626], ["Ti", 0.6503, 0.004, 0.8453], ["O", 0.8265, 0.9971, 0.8545], ["O", 0.2596, 0.9138, 0.8572], ["Ga", 0.4975, 0.3399, 0.6757], ["O", 0.6069, 0.7716, 0.7633], ["Ga", 0.1574, 0.6626, 0.9401], ["O", 0.3739, 0.8433, 0.9077], ["O", 0.0331, 0.4868, 0.8], ["Ti", 0.1083, 0.7144, 0.8463], ["O", 0.0631, 0.305, 0.8543], ["O", 0.558, 0.8101, 0.8616], ["O", 0.6703, 0.8387, 0.9638], ["Ga", 0.0019, 0.3372, 0.6785], ["O", 0.9418, 0.9784, 0.9117], ["Ga", 0.6879, 0.1568, 0.7117], ["O", 0.1779, 0.8547, 0.6504], ["O", 0.5442, 0.233, 0.7582], ["Ti", 0.5459, 0.8441, 0.7357], ["O", 0.4836, 0.489, 0.6526], ["Ti", 0.9915, 0.8168, 0.903], ["Ti", 0.9827, 0.5874, 0.7766], ["Ga", 0.0176, 0.8291, 0.6737], ["O", 0.4174, 0.8864, 0.7569], ["O", 0.136, 0.9539, 0.7612], ["O", 0.4785, 0.9719, 0.6507], ["Ti", 0.8338, 0.5013, 0.6804], ["O", 0.3565, 0.1672, 0.6517], ["O", 0.6636, 0.9713, 0.6977], ["Ga", 0.4991, 0.8254, 0.6724], ["O", 0.1138, 0.0476, 0.8222], ["O", 0.1975, 0.992, 0.9107], ["Ga", 0.6441, 0.6131, 0.9328], ["O", 0.4933, 0.5214, 0.9649], ["O", 0.4899, 0.4135, 0.9175], ["O", 0.1902, 0.3578, 0.9656], ["O", 0.5115, 0.1437, 0.6985], ["O", 0.5408, 0.0594, 0.8662], ["Ga", 0.8018, 0.0578, 0.7794], ["O", 0.1642, 0.4989, 0.6987], ["Ga", 0.1518, 0.1582, 0.6841], ["O", 0.6753, 0.4179, 0.8723], ["Ti", 0.784, 0.6042, 0.8593], ["O", 0.5024, 0.9788, 0.9632], ["O", 0.3283, 0.3298, 0.6957], ["O", 0.7702, 0.2308, 0.8445], ["O", 0.3536, 0.6597, 0.6513], ["O", 0.1607, 0.3391, 0.6523], ["Ga", 0.2502, 0.8697, 0.7719], ["O", 0.8456, 0.6602, 0.6514], ["Ga", 0.7398, 0.8586, 0.8858], ["O", 0.7, 0.6527, 0.8287], ["Ga", 0.1399, 0.1112, 0.9313], ["N", 0.9912, 0.9859, 0.6565], ["O", 0.9813, 0.7954, 0.8623], ["Ga", 0.8444, 0.3224, 0.9439], ["N", 0.7646, 0.6987, 0.8973], ["Ti", 0.7009, 0.6918, 0.7883], ["O", 0.1141, 0.7771, 0.8057], ["O", 0.8542, 0.9177, 0.7874], ["Ga", 0.5007, 0.2729, 0.9402], ["Ga", 0.8298, 0.0069, 0.9429], ["O", 0.4868, 0.6609, 0.917], ["O", 0.6294, 0.0011, 0.8056], ["Ga", 0.0601, 0.3443, 0.8954], ["Ti", 0.0175, 0.8976, 0.7908], ["O", 0.3304, 0.1765, 0.9619], ["O", 0.9732, 0.474, 0.6516], ["N", 0.3274, 0.6644, 0.9602], ["O", 0.3879, 0.5032, 0.8649], ["Ti", 0.3451, 0.0012, 0.6813], ["O", 0.5984, 0.5199, 0.7705], ["O", 0.8781, 0.6989, 0.7809], ["O", 0.6715, 0.3314, 0.9622], ["O", 0.0488, 0.6888, 0.9095], ["Ti", 0.6458, 0.4119, 0.7462], ["Ti", 0.6952, 0.2615, 0.8806], ["O", 0.9457, 0.1928, 0.8034], ["O", 0.9966, 0.4962, 0.9624], ["O", 0.0096, 0.0228, 0.9641], ["O", 0.6689, 0.8479, 0.6509], ["Ti", 0.4977, 0.8397, 0.9377], ["Ga", 0.1536, 0.6636, 0.7086], ["O", 0.7989, 0.6559, 0.9605], ["O", 0.9887, 0.1672, 0.6983], ["O", 0.3748, 0.0293, 0.7992]]}, "definitions": "The barrier for holes is the channel's valence edge less the insulator's, and that for electrons is the insulator's conduction edge less the channel's. By our own rule, the glass's valence edge passes over one filled level for every 20 anions, which in oxides usually puts it 0.2 to 0.7 eV under the highest, and with nitrogen can put it further. Its conduction edge passes over up to as many empty levels that are spread over fewer than ten atoms.", "run_times": ["r²SCAN and HSE06 on the channel's crystal (8 atoms): 8 s on 16 vCPUs (Intel Xeon).", "melt, quench and vibrations of the glass with PET-MAD, 6 runs (118 atoms): 2,036 to 2,342 s each on 4 vCPUs (AMD EPYC).", "r²SCAN relaxation of the glass in the DFT code, 6 runs (118 atoms): 258 to 936 s each on 16 vCPUs (Intel Xeon).", "levels of the glass in the DFT code, once with HSE06 and twice with dielectric-dependent PBE0, 6 runs (118 atoms): 484 to 1,253 s each on 16 vCPUs (AMD EPYC, Intel Xeon).", "melt and quench of the insulator on the channel with PET-MAD, 10 runs (284 atoms): 978 to 1,568 s each on 16 vCPUs (AMD EPYC).", "r²SCAN relaxation of the stack in the DFT code, 10 runs (380 atoms): 224 to 611 s each on 16 vCPUs (Intel Xeon)."]}